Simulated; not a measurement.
{"formula": "NiZr4(PO4)6", "space_group": "Pc", "property": "band gap", "method": {"name": "HSE06, without phonons or spin–orbit coupling", "program": "dft", "known_error": "In our tests on 44 magnetic insulators of 3d metals, HSE06 missed the measured gap, mostly an edge of absorption, by 0.7 eV on average, and was usually too wide."}, "notes": ["Excitations within a partly filled d shell can absorb light far below this gap.", "Coordinates of k are in the reciprocal axes of the conventional cell.", "The remaining notes are on the crystal's structure and ground state.", "r²SCAN+U can choose the wrong magnetic order, or give one to a crystal that really has none."], "caution": "The crystal's structure or ground state is in some doubt; see the notes after the results.", "values": {"band_gap_eV": 4.7, "gap_type": "direct", "valence_top_at": "Γ", "conduction_bottom_at": "Γ", "least_direct_gap_eV": 4.7, "sizes_of_the_largest_moments_within_atomic_spheres_μB": {"Ni": 1.7}}, "structure": {"cell": {"a": 8.905, "b": 8.951, "c": 15.255, "beta": 125.29}, "sites": [["Ni", "2a", 0.0122, 0.0452, 0.0106], ["Zr", "2a", 0.0957, 0.305, 0.5601], ["Zr", "2a", 0.3253, 0.2686, 0.2985], ["Zr", "2a", 0.5824, 0.2227, 0.0582], ["Zr", "2a", 0.8135, 0.223, 0.7816], ["P", "2a", 0.2045, 0.3705, 0.8196], ["P", "2a", 0.4153, -0.0005, 0.1683], ["P", "2a", 0.4954, 0.5003, 0.1848], ["P", "2a", 0.7134, 0.1271, 0.5282], ["P", "2a", 0.9248, 0.3353, 0.0361], ["P", "2a", 0.9858, 0.1421, 0.3251], ["O", "2a", 0.011, 0.2578, 0.4066], ["O", "2a", 0.052, 0.3316, 0.8339], ["O", "2a", 0.0918, 0.2501, 0.1298], ["O", "2a", 0.1438, 0.3214, 0.707], ["O", "2a", 0.156, 0.142, 0.3234], ["O", "2a", 0.2267, 0.0853, 0.6025], ["O", "2a", 0.2349, 0.4599, 0.3297], ["O", "2a", 0.3422, 0.3866, 0.6118], ["O", "2a", 0.3788, 0.286, 0.904], ["O", "2a", 0.417, 0.0959, 0.2509], ["O", "2a", 0.4198, 0.0921, 0.0859], ["O", "2a", 0.449, 0.416, 0.2529], ["O", "2a", 0.5137, 0.3959, 0.1131], ["O", "2a", 0.5621, 0.2354, 0.449], ["O", "2a", 0.5716, 0.1122, 0.7248], ["O", "2a", 0.6465, 0.0335, 0.0062], ["O", "2a", 0.6775, 0.4153, 0.7562], ["O", "2a", 0.7689, 0.3486, 0.0483], ["O", "2a", 0.782, 0.1757, 0.642], ["O", "2a", 0.8102, 0.1696, 0.2147], ["O", "2a", 0.8785, 0.135, 0.5187], ["O", "2a", 0.869, 0.2299, 0.9397], ["O", "2a", 0.9745, 0.5103, 0.5181], ["O", "2a", 0.9671, 0.0145, 0.8652]], "relaxed_in": "r²SCAN+U (U = 2.4 eV on Ni)", "starting_structure": "a calculated one from the Materials Project"}, "ground_state": {"method": "r²SCAN+U", "program": "dft", "energy_above_hull_meV_per_atom": 7, "band_gap_eV": 3.42, "magnetic_order": "ferromagnetic", "kind_of_order_is_decided_in_this_method": false}, "notes_on_the_results": {"notes": ["Both edges belong to the minority spin.", "The conduction bands are as low at the zone-boundary point k = (0, 0.5, 0), to within 0.01 eV.", "The remaining notes are on the crystal's structure and ground state.", "The crystal's relaxation moved far from the starting structure.", "The magnetic order is undecided, since the lowest states are too close to rank with confidence. The spins lie 7.7 Å or more apart and hardly couple, so they would be paramagnetic at all but the lowest temperatures."]}, "run_times": {"this_property": ["HSE06 single point with band energies (70 atoms, 4 k-points, bands at 5 k-points, spin-polarised): 2.5 min on 32 vCPUs (AMD EPYC)."]}}